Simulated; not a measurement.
{"formula": "Sr2La2MgTi3O12", "space_group": "P2_1/c", "property": "refractive index and optical absorption", "method": {"name": "r²SCAN by independent particles, moved to HSE06's gap, without excitons, local fields, phonons or spin–orbit coupling", "program": "dft", "known_error": "In our tests on 54 crystals with direct gaps over 1.2 eV, it missed the refractive index measured below the gap by 3% on average, while Abbe numbers were about a quarter too high, and absorption near the edge was often only half the measured."}, "notes": ["r²SCAN misplaces the f levels of La, so the transitions from or to them are unreliable.", "The onsets share the error of HSE06's gap. In our tests on 25 oxides of early transition metals to which it gave 2 to 4 eV, HSE06 missed the measured gap, mostly an edge of absorption, by 0.4 eV on average, and was usually too wide.", "The remaining notes are on the crystal's structure and ground state.", "The gap in r²SCAN is typically 20 to 30% too narrow, by our tests."], "structure": {"cell": {"a": 15.638, "b": 5.559, "c": 5.557, "beta": 89.93}, "sites": [["Sr", "4e", 0.3773, 0.0004, 0.5061], ["La", "4e", 0.1178, 0.5046, 0.0288], ["Mg", "2a", 0, 0, 0], ["Ti", "2b", 0.5, 0, 0], ["Ti", "4e", 0.2507, 0.0053, 0.0186], ["O", "4e", 0.0151, 0.6968, 0.8038], ["O", "4e", 0.1314, 0.0609, 0.9896], ["O", "4e", 0.2357, 0.7423, 0.7554], ["O", "4e", 0.2648, 0.2459, 0.7437], ["O", "4e", 0.3759, 0.5432, 0.4983], ["O", "4e", 0.4899, 0.2549, 0.7551]], "relaxed_in": "r²SCAN", "starting_structure": "a calculated one from the Materials Project"}, "values": {"refractive_index_at_long_wavelengths": 2.19, "electronic_permittivity": 4.78, "refractive_index_at_589_nm": 2.26, "refractive_index_at_589_nm_by_polarisation": {"at 13° from c": 2.23, "along b": 2.26, "at 13° from a": 2.29}, "birefringence_at_long_wavelengths": 0.059, "birefringence_at_589_nm": 0.065, "abbe_number": 22, "onset_of_direct_absorption_at_1_per_μm_eV": 3.83, "onset_above_band_gap_eV": 0.54, "onset_of_direct_absorption_at_10_per_μm_eV": 4.35, "direct_absorption_at_589_nm_per_μm": 0, "efficiency_of_an_ideal_solar_cell_0.5_μm_thick_by_direct_absorption_percent": 0.3}, "ground_state": {"method": "r²SCAN", "program": "dft", "energy_above_hull_meV_per_atom": 21, "magnetic_order": "none"}, "notes_on_the_results": {"notes": ["Every transition is moved up by 1.03 eV, which makes the least direct gap 3.29 eV, as in HSE06. That is also its band gap.", "The transition across r²SCAN's least direct gap, at Γ, is forbidden or nearly so: its Kane energy 2|p|²/m is under 0.01 eV. The first transition at that point whose mean Kane energy is 1 eV or more lies 0.94 eV higher.", "Direct absorption that is under 1 per μm, but can still matter in a thick piece, begins at the least direct gap of 3.29 eV.", "Some polarisation reaches 1 per μm at 3.74 eV, and at 3.84 eV all of them do, a spread of 0.10 eV. The first polarisation lies nearly perpendicular to the bc plane and the last along b, 90° apart.", "Up to 10 eV, the mean ε₂, smoothed by 0.1 eV, has peaks of 6.4 at 5.8 eV and 4.6 at 6.8 eV."]}, "run_times": {"this_property": ["HSE06 single point with band energies (40 atoms, 18 k-points, bands at 7 k-points): 58 s on 16 vCPUs (AMD EPYC).", "r²SCAN single point with independent-particle optics (40 atoms, 32 k-points, 16-point k-mesh for the optics, 367 bands, k·p interpolation between the k-points): 55 s on 16 vCPUs (AMD EPYC).", "r²SCAN single point with independent-particle optics (40 atoms, 32 k-points, 1 k-point for the optics, 153 empty bands): 34 s on 16 vCPUs (Intel Xeon).", "Together these used 39 vCPU-minutes."]}}